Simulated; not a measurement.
{"formula": "RbPbVO4", "space_group": "P2_1/m", "property": "spin–orbit splittings at the band edges", "method": {"name": "r²SCAN with spin–orbit coupling", "program": "dft", "known_error": "In our tests on 11 semiconductors with no atom heavier than tellurium, r²SCAN's split-off energies were typically 5% under the measured ones (in Carrier and Wei, arXiv:cond-mat/0403409), while its gaps are usually too narrow, and its spin splittings have had only one test against measurement (Sakano et al., arXiv:1205.3005)."}, "notes": ["The bands, and so the gap, were made self-consistent with spin–orbit coupling, with no atom moved.", "The crystal has an inversion, which with time reversal keeps every level twofold, so no band's spins are split.", "Coordinates of k are in the reciprocal axes of the conventional cell.", "The remaining notes are on the crystal's structure and ground state.", "In a chromate or an alkali metal's vanadate, the gap in r²SCAN can be too wide, as four were by 15 to 23% in our tests.", "With spin–orbit coupling a gap in r²SCAN is usually too narrow, so it needn't be nearer the real one than the gap without."], "structure": {"cell": {"a": 6.451, "b": 5.999, "c": 7.484, "beta": 108.81}, "sites": [["Rb", "2e", 0.2128, 0.25, 0.455], ["Pb", "2e", 0.2828, 0.25, 0.9757], ["V", "2e", 0.7595, 0.25, 0.8192], ["O", "2e", 0.8963, 0.25, 0.6628], ["O", "2e", 0.9503, 0.25, 0.041], ["O", "4f", 0.4058, 0.516, 0.2075]], "relaxed_in": "r²SCAN", "starting_structure": "a calculated one from the Alexandria database"}, "values": {"r²SCAN_gap_without_the_coupling_eV": 3.83, "r²SCAN_gap_with_the_coupling_eV": 3.62, "valence_top_at": "near k = (0.5, 0.46, 0)", "conduction_bottom_at": "zone-boundary point k = (0.5, 0, −0.5)", "valence_spin_splitting_meV": 0, "valence_spin_splitting_coefficient_α_eV_Å": 0, "conduction_spin_splitting_meV": 0, "conduction_spin_splitting_coefficient_α_eV_Å": 0}, "ground_state": {"method": "r²SCAN", "program": "dft", "energy_above_hull_meV_per_atom": 11, "magnetic_order": "none"}, "notes_on_the_results": {"notes": ["Without the coupling, neither edge is a threefold level that lies clear of the other bands, so no split-off energy is given."]}, "run_times": {"this_property": ["r²SCAN+SOC single point with band energies (14 atoms, 36 k-points, with a search for the band edges over many further k-points): 7 s on 16 vCPUs (AMD EPYC)."]}}